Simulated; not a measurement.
{"formula": "Ba2CuSbO6", "space_group": "I4/mmm", "property": "phonon spectrum", "method": {"name": "harmonic phonons by finite displacements in r²SCAN", "program": "Our DFT code for the forces and phonopy 4.13 for the interpolation, with our own scripts for the force constants and sums", "known_error": "In our tests of r²SCAN, 11 of 136 crystals with a measured structure had an imaginary mode, and in 7 crystals whose lowest mode was at 20i to 73i cm⁻¹, VASP's lay within 9 cm⁻¹ of it."}, "notes": ["The force constants are from frozen waves at 4 distinct wavevectors, on a superlattice that is at least 11 Å across. The softest waves were calculated again with more k-points.", "The electrons are smeared by 0.15 eV, which weakens any anomaly that comes from the Fermi surface.", "The zone's boundary is listed only where a wave doubles the cell.", "In a metal an imaginary mode can depend on the functional: in our test on a compound without moments, one of about 70i cm⁻¹ in r²SCAN was a real 75 in PBEsol.", "The k-points can move a metal's low modes far: in our tests a denser mesh raised one by half in one metal, and made a large imaginary one real in another.", "The dispersion's lines are in the reciprocal axes of the conventional cell, and run from Γ up to the wave that doubles the primitive cell. A point with * is interpolated, which is least sure for the lowest branches, and can make a real mode imaginary.", "A negative frequency is an imaginary one.", "Wavevectors q are in the reciprocal axes of the conventional cell.", "The values leave out spin–orbit coupling."], "caution": "Some of these results are doubtful; see the notes after them.", "values": {"has_imaginary_modes": true, "most_imaginary_frequency_cm-1": -35, "most_imaginary_at": "Γ", "highest_frequency_cm-1": 708, "optical_frequencies_at_gamma_cm-1": [-35, 66, 66, 96, 122, 131, 136, 136, 147, 147, 188, 225, 225, 234, 291, 291, 313, 313, 332, 332, 353, 518, 532, 591, 591, 652, 706], "frequencies_at_zone_boundary_cm-1": {"q = (0, 0, 1)": [55, 83, 93, 93, 94, 94, 110, 119, 136, 136, 160, 160, 173, 207, 237, 237, 295, 295, 300, 319, 319, 320, 320, 385, 516, 573, 594, 594, 663, 695], "q = (1/2, 0, 1/2)": [74, 87, 89, 93, 109, 113, 131, 133, 134, 136, 171, 173, 192, 196, 199, 233, 248, 289, 310, 317, 318, 328, 372, 375, 530, 563, 568, 606, 659, 706], "q = (1/2, 1/2, 0)": [79, 87, 93, 97, 97, 131, 136, 139, 150, 151, 164, 165, 208, 218, 229, 232, 240, 277, 296, 301, 315, 334, 380, 394, 530, 571, 574, 589, 652, 679]}, "dispersion_cm-1": {"(ζ, 0, 0)": {"ζ = 0": [-35, 0, 0, 0, 66, 66, 96, 122, 131, 136, 136, 147, 147, 188, 225, 225, 234, 291, 291, 313, 313, 332, 332, 353, 518, 532, 591, 591, 652, 706], "ζ = 1/2*": [77, 87, 89, 90, 98, 124, 133, 135, 137, 139, 170, 170, 198, 198, 208, 233, 244, 287, 306, 317, 320, 328, 368, 374, 530, 551, 568, 620, 655, 706], "ζ = 1": [55, 83, 93, 93, 94, 94, 110, 119, 136, 136, 160, 160, 173, 207, 237, 237, 295, 295, 300, 319, 319, 320, 320, 385, 516, 573, 594, 594, 663, 695]}, "(ζ, ζ, 0)": {"ζ = 0": [-35, 0, 0, 0, 66, 66, 96, 122, 131, 136, 136, 147, 147, 188, 225, 225, 234, 291, 291, 313, 313, 332, 332, 353, 518, 532, 591, 591, 652, 706], "ζ = 1/4*": [62, 72, 86, 93, 101, 113, 114, 124, 130, 141, 151, 153, 180, 203, 221, 231, 233, 295, 302, 308, 332, 335, 347, 365, 525, 544, 584, 598, 652, 702], "ζ = 1/2": [79, 87, 93, 97, 97, 131, 136, 139, 150, 151, 164, 165, 208, 218, 229, 232, 240, 277, 296, 301, 315, 334, 380, 394, 530, 571, 574, 589, 652, 679]}, "(0, 0, ζ)": {"ζ = 0": [-35, 0, 0, 0, 66, 66, 96, 122, 131, 136, 136, 147, 147, 188, 225, 225, 234, 291, 291, 313, 313, 332, 332, 353, 518, 532, 591, 591, 652, 706], "ζ = 1/2*": [30, 46, 46, 69, 90, 100, 100, 132, 132, 133, 148, 148, 154, 200, 231, 231, 260, 296, 296, 312, 312, 329, 329, 370, 517, 559, 593, 593, 651, 704], "ζ = 1": [55, 83, 93, 93, 94, 94, 110, 119, 136, 136, 160, 160, 173, 207, 237, 237, 295, 295, 300, 319, 319, 320, 320, 385, 516, 573, 594, 594, 663, 695]}}, "density_of_states": {"bin_width_cm-1": 40, "percent_of_modes": [0, 5, 15, 17, 8, 9, 3, 11, 7, 5, 0, 0, 0, 5, 6, 2, 3, 3], "percent_imaginary": "<0.1"}, "mean_frequency_cm-1": null, "zero_point_energy_meV_per_atom": null, "vibrational_entropy_J_per_K_mol_atoms": null, "isochoric_heat_capacity_J_per_K_mol_atoms": null}, "structure": {"cell": {"a": 5.537, "c": 8.876}, "sites": [["Ba", "4d", 0, 0.5, 0.25], ["Cu", "2a", 0, 0, 0], ["Sb", "2b", 0, 0, 0.5], ["O", "4e", 0, 0, 0.2834], ["O", "8h", 0.2403, 0.2403, 0]], "relaxed_in": "r²SCAN", "starting_structure": "a calculated one from the Alexandria database"}, "ground_state": {"method": "r²SCAN", "program": "our DFT code", "energy_above_hull_meV_per_atom": 51, "magnetic_order": "none"}, "notes_on_the_results": {"notes": ["There are imaginary modes at 1 of the 4 wavevectors that were calculated. The lowest calculated mode is 35i cm⁻¹ at Γ. It has 100% of its kinetic energy on O, and moves the atoms mostly perpendicular to c. O moves furthest. So the crystal, as calculated, would distort at 0 K, unless zero-point motion prevents it. Heat can make such a structure stable, which harmonic phonons can't show.", "The sums over the modes don't count as values, since they need every mode to be real. With every imaginary mode taken as a real one of the same size, the sums over the zone give a mean frequency of 280 cm⁻¹, a zero-point energy of 52.0 meV per atom, and at 298 K an entropy of 25.4 and a heat capacity of 20.8 J/(K·mol of atoms). The lowest gap in the spectrum runs from 394 to 516 cm⁻¹.", "It's calculated as a metal, without LO–TO splitting, so if the real crystal has a gap, the top of each band of modes may be too low.", "The remaining notes are on the crystal's structure and ground state.", "The crystal's relaxation began in space group C2/m with 10 atoms in the primitive cell, and ended within 0.03 Å of the higher symmetry of space group I4/mmm.", "The ground state's bands, in r²SCAN, touch or overlap only slightly, and that functional can close a real gap."]}, "run_times": {"this_property": ["Our DFT code, r²SCAN single point, 2 runs (10 atoms): 25 s (8×8×8 k-mesh) and 38 s (1,152 k-points) on 4 vCPUs (Intel Xeon).", "Our DFT code, r²SCAN single point, 43 runs: from 20 s (20 atoms, 256 k-points) to 2.2 min (20 atoms, 576 k-points) on 16 vCPUs, summing to 39 min.", "phonopy, phonon spectrum and thermal properties from given force constants (10 atoms): 2 s on 4 vCPUs (Intel Xeon).", "phonopy, phonon density of states from given force constants (10 atoms): 1 s on 4 vCPUs (Intel Xeon).", "phonopy, phonon dispersion from given force constants (10 atoms): 1 s on 4 vCPUs (Intel Xeon).", "Together these used 11 vCPU-hours."]}}